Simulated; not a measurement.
{"material": "amorphous SiO₂/largely crystalline HfO₂ with an oxide layer of 75% Sr and 25% Mo", "family": "dipole layers between amorphous silica and largely crystalline hafnia", "design": {"dopant": "Sr", "codopant": "Mo", "share": 25}, "added_cations_1e14_per_cm2": {"Mo": 1.81, "Sr": 5.44}, "method": "Learned potentials made this structure. NEP89 quenched the two films, and PET-MAD relaxed them, and then, with every mass set to 25 u, melted the middle of the stack at 5000 K, held it at 3200 K for 4.5 ps, cooled it to 1400 K in 9 ps and then to 100 K, and relaxed it. r²SCAN at 500 eV (PAW, Γ point, dipole correction) then relaxed it for up to 12 steps, towards 0.12 eV/Å. Atoms tagged 0 stayed where the potentials put them, and those tagged 2 moved as one body. The undoped stacks' and crystalline oxides' values were calculated beforehand in the DFT code, with the same PAW files. A threshold shift is the vacuum step of a blank, which is the same stack with a layer of HfO₂, less this stack's.", "check_against_measurements": "This method missed its check: for six elements, differences between mean shifts were 0.32 V off, where 0.25 was allowed and predicting no change gives 0.44. That supports a large change's direction, and not its size. The other quantities are unchecked. No measured shift was compared for Mo. Measured with Sr alone, in other stacks: the most negative of five caps of unknown dose (Kirsch et al., Applied Physics Letters, 2008), whose shifts were 0.25 to 0.6 V in size (Sivasubramani et al., VLSI Symposium 2007).", "limits": "There is no silicon channel, gate metal or fixed charge, and the layer was put at the interface by hand. The potentials have no explicit long-range electrostatics. PET-MAD's energies favour large dipoles more than r²SCAN's do, so it probably exaggerates differences between layers. The slab's free faces can set its gap. The melt's height is fixed by an assumed volume for each oxide, which the added thickness mostly repeats.", "note": "This is one small glass. Its step scatters from glass to glass by 0.6 to 1.2 V, depending on the layer, so only the mean of many is a prediction. A state's shares are as the DFT code divides it among the atoms, and another division would give other shares.", "zero_of_the_shifts": "The blank only adds HfO₂ to HfO₂, which should shift nothing, yet its vacuum step lies 0.26 ± 0.05 V from that of the stack with no layer, for an unknown cause. So the zero of these shifts is unsure by about that much, and those from the blank were mostly more negative than the measured ones.", "threshold_shift_of_all_cells_V": {"mean": -0.851, "standard_error": 0.081, "cells": 127, "mean_from_the_stack_with_no_layer": -0.588}, "r2SCAN": {"vacuum_step_hafnia_less_silica_eV": -1.391, "slab_gap_eV": 1.74, "highest_filled_state_shares": {"O": 0.95, "Si": 0.04, "Hf": 0.0, "Mo": 0.0, "Sr": 0.02}, "lowest_empty_state_shares": {"O": 0.35, "Si": 0.0, "Hf": 0.02, "Mo": 0.61, "Sr": 0.0}, "threshold_shift_V": -0.553, "largest_force_left_eV_per_angstrom": 0.093, "dopants": {"Mo": {"effective_coordination_number": 4.2, "oxygen_bond_angstrom": 1.804, "share_of_its_oxygens_on_Si": 0.11, "share_of_its_oxygens_on_Hf": 0.44}, "Sr": {"effective_coordination_number": 5.35, "oxygen_bond_angstrom": 2.517, "share_of_its_oxygens_on_Si": 0.41, "share_of_its_oxygens_on_Hf": 0.48}}, "Si_O_Si_bridges": 45, "oxygens_on_one_Si": 6, "O_O_bonds": 0}, "structure_from_the_learned_potentials": {"cell_angstrom": [10.5, 10.5, 30.0], "elements": "O O O O O Si Si O Si Si Si Si O O O O O O Si O O O Si O Si Si O Si Si O O O O O O Si O O O O Si O O O O Si Si Si O O O Si Si Si O O O O O O O Si O O O Si O O Si Si O O Hf Hf O Hf Hf O Hf O O O O O Hf O O O O Hf O O Hf Hf Hf Hf Hf O Hf O O Hf Hf O O O O O O O O Hf O O Hf O Hf O O O O O Hf O O Hf O O O O O Hf O O O O Hf O Hf O O O Hf O Mo Sr O Sr Sr Mo O O O O O O O Sr O O Sr O O Sr", "tags": "11100010101011010011110001001100010111001110101101010011110111000111000021212112221112111112212111112221211122222222222121111112212221112112122211111111111111111111", "positions_angstrom": [[7.869, 0.322, 12.727], [1.255, 7.928, 9.882], [7.839, 7.379, 12.245], [3.056, 2.138, 5.575], [9.836, 2.84, 7.868], [6.588, 8.017, 8.825], [8.752, 10.132, 13.861], [6.633, 6.939, 7.621], [2.812, 8.249, 9.615], [5.746, 5.693, 7.133], [5.737, 3.761, 11.558], [9.728, 3.36, 6.314], [9.308, 9.234, 10.696], [1.803, 1.297, 14.966], [7.892, 8.933, 8.67], [2.199, 3.169, 11.161], [4.562, 0.267, 6.743], [6.863, 2.815, 7.808], [6.47, 6.725, 11.693], [0.595, 1.632, 12.588], [5.453, 0.359, 11.528], [6.298, 7.363, 10.238], [1.737, 2.535, 6.409], [1.404, 1.349, 7.485], [3.181, 6.99, 6.988], [0.857, 6.396, 10.242], [0.522, 5.616, 8.817], [4.098, 9.515, 7.609], [9.244, 8.053, 11.794], [3.963, 9.597, 13.226], [2.936, 9.624, 8.761], [5.341, 8.984, 8.498], [10.031, 4.957, 6.439], [2.789, 0.658, 11.502], [1.696, 6.51, 6.587], [1.555, 1.706, 11.305], [3.579, 8.228, 11.024], [2.806, 7.42, 13.608], [3.284, 7.019, 8.623], [5.412, 4.876, 8.494], [4.128, 0.572, 12.479], [0.635, 1.492, 9.973], [4.328, 1.688, 13.56], [1.871, 3.975, 7.177], [4.323, 4.348, 12.16], [6.883, 3.196, 6.213], [2.658, 4.444, 12.024], [0.467, 1.816, 14.243], [3.531, 8.483, 6.486], [10.314, 3.168, 14.675], [0.426, 2.668, 5.453], [3.86, 8.083, 12.613], [5.512, 3.273, 8.608], [0.095, 1.511, 8.441], [10.145, 6.73, 11.364], [5.82, 0.165, 16.855], [2.04, 5.659, 11.069], [7.724, 2.188, 15.888], [6.562, 4.777, 6.084], [6.725, 2.602, 12.156], [7.656, 0.746, 10.22], [8.595, 10.12, 9.505], [9.449, 0.382, 8.343], [4.343, 6.039, 6.408], [8.344, 2.953, 5.606], [6.906, 1.049, 11.648], [5.389, 2.995, 10.163], [6.615, 5.128, 11.51], [0.892, 5.282, 7.279], [4.426, 1.811, 6.366], [4.299, 2.592, 7.789], [5.72, 2.302, 5.518], [7.372, 1.618, 24.117], [0.395, 2.502, 20.428], [2.119, 0.474, 24.536], [0.322, 7.718, 20.474], [3.871, 1.625, 24.116], [5.634, 9.288, 20.891], [9.186, 10.444, 19.23], [2.116, 5.728, 24.544], [0.368, 2.878, 22.538], [9.119, 8.168, 24.486], [7.652, 6.558, 18.704], [2.255, 6.715, 20.214], [3.881, 2.618, 20.349], [5.623, 0.474, 24.54], [3.579, 3.847, 18.765], [7.475, 1.141, 18.516], [2.192, 1.476, 20.594], [7.32, 2.681, 20.42], [9.045, 1.46, 20.582], [0.366, 5.403, 22.73], [3.866, 6.878, 24.114], [1.288, 7.678, 17.358], [9.119, 9.536, 23.007], [2.179, 10.414, 19.038], [7.34, 7.749, 20.365], [5.599, 3.905, 20.869], [9.057, 5.134, 19.139], [9.134, 6.622, 20.687], [9.116, 5.726, 24.547], [0.368, 1.621, 24.117], [5.62, 9.539, 23.011], [5.656, 1.432, 20.404], [5.618, 5.73, 24.543], [2.092, 9.249, 20.807], [5.6, 3.854, 16.053], [2.068, 4.022, 20.879], [7.371, 0.153, 22.719], [5.618, 2.916, 24.491], [9.12, 2.913, 24.499], [2.118, 9.542, 23.008], [2.115, 8.169, 24.48], [0.368, 8.129, 22.527], [7.369, 6.875, 24.116], [0.368, 0.156, 22.721], [9.118, 4.285, 23.024], [7.378, 2.876, 22.538], [5.615, 8.171, 24.486], [7.336, 9.165, 18.91], [3.869, 8.13, 22.528], [0.247, 6.382, 18.682], [1.974, 5.029, 19.032], [0.329, 3.836, 18.878], [0.423, 0.992, 18.936], [5.571, 10.412, 19.089], [9.088, 10.279, 17.143], [7.373, 8.125, 22.53], [3.868, 5.402, 22.731], [0.194, 7.487, 15.8], [3.872, 0.156, 22.724], [5.619, 4.29, 23.022], [2.12, 2.916, 24.491], [6.43, 6.319, 15.833], [9.116, 3.989, 20.882], [2.102, 9.484, 17.106], [0.367, 6.877, 24.113], [5.518, 6.776, 20.32], [3.921, 7.911, 20.509], [9.117, 0.469, 24.537], [0.28, 8.902, 18.853], [7.37, 5.402, 22.73], [2.116, 4.289, 23.02], [3.87, 2.878, 22.534], [7.198, 4.692, 15.699], [3.95, 1.742, 15.868], [7.744, 4.676, 14.071], [8.273, 7.794, 16.684], [3.946, 5.67, 14.813], [7.562, 0.655, 16.621], [3.829, 1.103, 18.665], [2.639, 6.16, 17.351], [2.154, 4.633, 13.52], [5.254, 7.169, 12.695], [9.173, 9.184, 20.857], [7.518, 3.834, 18.845], [9.61, 8.819, 13.223], [5.57, 5.19, 18.526], [9.93, 0.502, 14.505], [8.658, 5.034, 16.715], [1.516, 9.42, 14.563], [7.723, 9.8, 15.098], [4.0, 9.06, 18.91], [10.399, 5.34, 14.19]]}, "structure_after_r2SCAN": {"cell_angstrom": [10.5, 10.5, 30.0], "elements": "O O O O O Si Si O Si Si Si Si O O O O O O Si O O O Si O Si Si O Si Si O O O O O O Si O O O O Si O O O O Si Si Si O O O Si Si Si O O O O O O O Si O O O Si O O Si Si O O Hf Hf O Hf Hf O Hf O O O O O Hf O O O O Hf O O Hf Hf Hf Hf Hf O Hf O O Hf Hf O O O O O O O O Hf O O Hf O Hf O O O O O Hf O O Hf O O O O O Hf O O O O Hf O Hf O O O Hf O Mo Sr O Sr Sr Mo O O O O O O O Sr O O Sr O O Sr", "tags": "11100010101011010011110001001100010111001110101101010011110111000111000021212112221112111112212111112221211122222222222121111112212221112112122211111111111111111111", "positions_angstrom": [[7.894, 0.202, 12.657], [1.314, 7.902, 9.948], [7.924, 7.268, 12.17], [3.056, 2.138, 5.575], [9.836, 2.84, 7.868], [6.588, 8.017, 8.825], [8.793, 9.945, 13.731], [6.633, 6.939, 7.621], [2.856, 8.248, 9.632], [5.746, 5.693, 7.133], [5.772, 3.676, 11.543], [9.728, 3.36, 6.314], [9.36, 9.156, 10.635], [1.888, 0.794, 14.873], [7.892, 8.933, 8.67], [2.317, 3.036, 11.035], [4.562, 0.267, 6.743], [6.863, 2.815, 7.808], [6.535, 6.639, 11.647], [0.643, 1.684, 12.62], [5.432, 0.24, 11.516], [6.33, 7.294, 10.207], [1.737, 2.535, 6.409], [1.404, 1.349, 7.485], [3.181, 6.99, 6.988], [0.938, 6.347, 10.221], [0.522, 5.616, 8.817], [4.098, 9.515, 7.609], [9.32, 7.939, 11.696], [3.98, 9.468, 13.235], [2.936, 9.624, 8.761], [5.341, 8.984, 8.498], [10.031, 4.957, 6.439], [2.741, 0.515, 11.523], [1.696, 6.51, 6.587], [1.572, 1.632, 11.302], [3.666, 8.17, 11.012], [2.922, 7.193, 13.545], [3.284, 7.019, 8.623], [5.412, 4.876, 8.494], [4.101, 0.444, 12.48], [0.603, 1.451, 9.991], [4.316, 1.593, 13.523], [1.871, 3.975, 7.177], [4.365, 4.282, 12.141], [6.883, 3.196, 6.213], [2.708, 4.32, 11.912], [0.589, 1.534, 14.295], [3.531, 8.483, 6.486], [10.625, 2.854, 14.99], [0.426, 2.668, 5.453], [3.949, 7.959, 12.602], [5.512, 3.273, 8.608], [0.095, 1.511, 8.441], [10.198, 6.605, 11.296], [5.776, -0.485, 16.632], [2.128, 5.558, 10.976], [7.64, 1.642, 15.824], [6.562, 4.777, 6.084], [6.719, 2.48, 12.113], [7.647, 0.682, 10.196], [8.623, 10.09, 9.494], [9.449, 0.382, 8.343], [4.343, 6.039, 6.408], [8.344, 2.953, 5.606], [6.886, 0.931, 11.621], [5.389, 2.951, 10.146], [6.672, 5.034, 11.498], [0.892, 5.282, 7.279], [4.426, 1.811, 6.366], [4.299, 2.592, 7.789], [5.72, 2.302, 5.518], [7.296, 0.739, 23.825], [0.325, 1.68, 20.142], [2.043, -0.404, 24.244], [0.234, 6.865, 20.18], [3.795, 0.746, 23.824], [5.57, 8.444, 20.602], [9.119, 9.638, 19.0], [2.04, 4.849, 24.252], [0.292, 1.999, 22.246], [9.043, 7.289, 24.194], [7.556, 5.769, 18.432], [2.191, 5.87, 19.9], [3.806, 1.791, 20.058], [5.548, -0.405, 24.248], [3.492, 2.986, 18.404], [7.402, 0.383, 18.382], [2.133, 0.641, 20.338], [7.265, 1.838, 20.126], [9.002, 0.621, 20.364], [0.29, 4.524, 22.438], [3.791, 5.999, 23.822], [1.198, 6.893, 17.09], [9.044, 8.657, 22.715], [2.134, 9.613, 18.796], [7.262, 6.93, 20.079], [5.514, 3.067, 20.558], [8.982, 4.319, 18.834], [9.06, 5.771, 20.397], [9.041, 4.847, 24.255], [0.292, 0.742, 23.825], [5.544, 8.66, 22.719], [5.567, 0.594, 20.18], [5.543, 4.851, 24.251], [2.004, 8.392, 20.51], [5.576, 3.384, 15.867], [2.016, 3.188, 20.559], [7.295, -0.726, 22.427], [5.542, 2.037, 24.199], [9.044, 2.034, 24.207], [2.042, 8.663, 22.716], [2.04, 7.29, 24.188], [0.292, 7.25, 22.235], [7.294, 5.996, 23.824], [0.292, -0.723, 22.429], [9.042, 3.406, 22.732], [7.302, 1.997, 22.246], [5.539, 7.292, 24.194], [7.271, 8.371, 18.618], [3.794, 7.251, 22.236], [0.188, 5.552, 18.382], [1.894, 4.194, 18.701], [0.25, 3.012, 18.594], [0.365, 0.16, 18.696], [5.512, 9.604, 18.845], [9.019, 9.637, 16.923], [7.298, 7.246, 22.238], [3.792, 4.523, 22.439], [0.092, 6.846, 15.54], [3.796, -0.723, 22.432], [5.543, 3.411, 22.73], [2.045, 2.037, 24.199], [6.531, 5.776, 15.426], [9.043, 3.141, 20.584], [2.007, 8.703, 16.898], [0.291, 5.998, 23.821], [5.436, 5.954, 20.054], [3.837, 7.073, 20.212], [9.042, -0.41, 24.245], [0.12, 8.053, 18.557], [7.295, 4.523, 22.438], [2.04, 3.41, 22.728], [3.795, 1.999, 22.242], [7.216, 4.114, 15.464], [3.962, 1.356, 15.863], [7.884, 3.979, 13.889], [8.225, 7.183, 16.49], [3.918, 5.289, 14.731], [7.496, 0.049, 16.435], [3.773, 0.302, 18.414], [2.583, 5.399, 17.057], [2.123, 4.419, 13.377], [5.366, 7.109, 12.665], [9.085, 8.324, 20.582], [7.444, 3.025, 18.561], [9.717, 8.698, 13.102], [5.499, 4.356, 18.318], [9.925, 0.317, 14.436], [8.634, 4.4, 16.528], [1.464, 8.983, 14.498], [7.724, 9.401, 14.843], [3.945, 8.255, 18.632], [10.348, 4.834, 13.984]]}, "run_times": ["melt and quench of 2 cells with the learned potential PET-MAD, 64 runs (164 atoms): 2,013 to 4,847 s each on 4 vCPUs (AMD EPYC, Intel Xeon).", "r²SCAN relaxation, 128 runs (164 atoms): 104 to 1,006 s each on 16 vCPUs (AMD EPYC, Intel Xeon).", "HSE06 single point, 4 runs (164 atoms): 482 to 941 s each on 16 vCPUs (AMD EPYC, Intel Xeon)."]}